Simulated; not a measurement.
{"formula": "Mn2Au3Al3", "space_group": "P6_3/mcm", "property": "magnetic ground state among collinear orders", "method": {"name": "r²SCAN", "program": "dft", "known_error": "On metals of V to Ni other than oxides and halides in our tests, it told rightly whether a magnet has a net moment or is an antiferromagnet in 82 of 96, made strong magnets' net moments 14% too large on average, and gave moments to 13 of 22 that have no magnetic order. Its competing phases and elements may have used any of our builds. Put on one zero, their energies agreed within 0.13 meV per atom in nine of ten, but about one magnetic run in fifty ended in another state."}, "notes": ["The moments are spins alone, and a site's is that within a sphere whose radius is about 0.4 of its atom's shortest bond.", "The values with spin–orbit coupling rest on a further run, with no atom moved and the spins started along c. All the others leave it out.", "Moments that are too large can reverse the polarisation's sign, as they do in iron.", "In our tests r²SCAN made most magnetic metals' net moments too large, a few by over half. A weak moment can be several times too large, and even a large one may not be real."], "caution": "Some of these results are doubtful; see the notes after them.", "values": {"magnetic_order": "ferromagnetic", "kind_of_order_is_decided_in_this_method": true, "net_moment_μB_per_formula_unit": 7.99, "magnetisation_T": 0.68, "site_moments_μB": {"Mn": 4.0, "Au": 0.04, "Al": -0.04}, "spin_polarisation_at_fermi_level_percent": -19, "with_spin_orbit": {"sizes_of_spin_moments_μB": {"Mn": 4.0}, "net_spin_moment_μB_per_formula_unit": 7.92}, "without_it_on_the_same_k_points": {"sizes_of_spin_moments_μB": {"Mn": 4.0}, "net_spin_moment_μB_per_formula_unit": 7.92}, "list_of_orders": [{"order": "parallel spins", "energy_meV_per_magnetic_atom": 0}, {"order": "spins opposed in none of the Mn–Mn pairs at 2.76 Å and 1/3 at 4.38 Å", "energy_meV_per_magnetic_atom": 19.8}, {"order": "spins opposed in none of the Mn–Mn pairs at 2.76 Å and 2/3 at 4.38 Å", "energy_meV_per_magnetic_atom": 23}, {"order": "spins opposed in half of the Mn–Mn pairs at 2.76 Å and none at 4.38 Å", "energy_meV_per_magnetic_atom": 38}, {"order": "spins opposed in all of the Mn–Mn pairs at 2.76 Å and none at 4.38 Å", "energy_meV_per_magnetic_atom": 52}]}, "structure": {"cell": {"a": 7.6, "c": 5.509}, "sites": [["Mn", "4d", "1/3", "2/3", 0], ["Au", "6g", 0.3599, 0, 0.25], ["Al", "6g", 0.707, 0, 0.25]], "relaxed_in": "r²SCAN", "starting_structure": "a calculated one from the Alexandria database"}, "ground_state": {"method": "r²SCAN", "program": "dft", "energy_above_hull_meV_per_atom": 64}, "notes_on_the_results": {"notes": ["By their coarse meshes of k-points, the list's energies can be several meV off.", "The polarisation is averaged over about 0.1 eV, and is negative since it favours the minority spin.", "This is the lowest state found from 12 collinear starts. The list's distances and energies, per Mn, are from rougher runs with fewer k-points, on the structure relaxed from parallel spins. With the two compared states relaxed and with the full k-points, the best other state lies 22 meV per Mn higher. The list leaves out further states, from +40 up."]}}